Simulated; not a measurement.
{"formula": "RuAsP", "space_group": "Pmn2_1", "property": "lattice thermal conductivity", "of": {"temperature_K": 300}, "method": {"name": "the phonons' Boltzmann equation with three-phonon, four-phonon and isotope scattering, and wave-like tunnelling between branches, on forces from r²SCAN", "program": "The DFT code, phono3py 4.13 and FourPhonon 1.3, with our own scripts for the force constants", "known_error": "In our test of r²SCAN near 300 K on 44 crystals that are bonded in three dimensions, it lay typically 13% above single crystals' measured values and 50% above polycrystals', and one in ten was off by a factor of 2."}, "notes": ["As and P are ordered here on sites with like surroundings, over which a real sample may mix them at random. The conductivity is the ordered model's. Scattering by disorder is left out, so the disordered alloy's may be several times lower, above all where it mixes unlike masses.", "The conductivity is a mean over directions, for the perfect lattice as it is at 0 K, whether or not that survives to this temperature.", "The force constants were fitted to the forces in 244 randomly displaced supercells, with Born charges found by perturbation theory with r²SCAN.", "The strongest bonds set the cubic forces' share, which says little of a loosely held atom.", "The carriers' medians are weighted by the heat that each mode carries, and that of the free path needn't be the product of the other two. These medians follow whichever modes still carry the heat, so more scattering can raise them.", "Branches are counted from the lowest at each wavevector.", "The phonons' mesh has 2,079 wavevectors, and a listed mode's share of the heat is that of all its equivalent wavevectors together. The modes nearest Γ also stand for the longer waves that the mesh misses, so their shares, and those of the lowest frequencies, depend on the mesh.", "The grains' walls are taken to scatter every phonon. The values by axis within one grain include tunnelling.", "Wavevectors q are in the reciprocal axes of the conventional cell."], "structure": {"cell": {"a": 2.947, "b": 5.284, "c": 6.049}, "sites": [["Ru", "2a", 0, 0.2332, 0], ["As", "2a", 0, 0.4119, 0.3769], ["P", "2a", 0, 0.0772, 0.6367]], "relaxed_in": "r²SCAN", "starting_structure": "a calculated one from the Open Quantum Materials Database"}, "values": {"conductivity_W_per_m_K": 33, "conductivity_by_axis_W_per_m_K": {"a": 34, "b": 30, "c": 33}, "isotopically_pure_conductivity_W_per_m_K": 34, "conductivity_in_100_nm_grains_W_per_m_K": 17, "conductivity_by_axis_within_one_100_nm_grain_W_per_m_K": {"a": 20, "b": 15, "c": 17}, "frequency_below_which_heat_is_carried_in_100_nm_grains_cm-1": {"50%": 134, "90%": 232}, "percent_of_heat_by_the_lowest_three_branches_in_100_nm_grains": 63, "lattice_thermal_diffusivity_mm2_per_s": 14, "isochoric_heat_capacity_MJ_per_m3_K": 2.3, "heat_carriers": {"median_free_path_nm": 82, "median_speed_km_per_s": 3.5, "median_lifetime_ps": 22, "percent_of_heat_capacity_that_carries_half_the_heat": 2.5}, "frequency_below_which_heat_is_carried_cm-1": {"50%": 105, "90%": 202}, "percent_of_heat_by_frequency_cm-1": {"0 to 25": 3, "25 to 50": 13, "50 to 75": 15, "75 to 100": 14, "100 to 125": 17, "125 to 150": 13, "150 to 175": 8, "175 to 200": 7, "200 to 225": 4, "225 to 250": 2, "over 250": 5}, "percent_of_heat_by_branch": {"1": 29, "2": 22, "3": 24, "4": 8, "5": 3, "6": 2, "7 to 18": 11}, "modes_that_carry_the_most_heat": [{"branch": 1, "at": "q = (1/21, 0, 0)", "equivalent_wavevectors": 2, "frequency_cm-1": 19, "speed_km_per_s": 3.5, "lifetime_ps": 680, "percent_of_heat": 1.8}, {"branch": 3, "at": "q = (1/21, 0, 0)", "equivalent_wavevectors": 2, "frequency_cm-1": 35, "speed_km_per_s": 6.4, "lifetime_ps": 160, "percent_of_heat": 1.4}, {"branch": 1, "at": "q = (1/21, 1/11, 1/9)", "equivalent_wavevectors": 8, "frequency_cm-1": 38, "speed_km_per_s": 3.7, "lifetime_ps": 130, "percent_of_heat": 1.4}, {"branch": 3, "at": "q = (0, 1/11, 0)", "equivalent_wavevectors": 2, "frequency_cm-1": 40, "speed_km_per_s": 6.9, "lifetime_ps": 120, "percent_of_heat": 1.4}, {"branch": 1, "at": "q = (0, 0, 1/9)", "equivalent_wavevectors": 2, "frequency_cm-1": 21, "speed_km_per_s": 3.5, "lifetime_ps": 420, "percent_of_heat": 1.4}, {"branch": 3, "at": "q = (1/21, 0, 1/9)", "equivalent_wavevectors": 4, "frequency_cm-1": 53, "speed_km_per_s": 6.8, "lifetime_ps": 66, "percent_of_heat": 1.3}, {"branch": 3, "at": "q = (1/21, 1/11, 1/9)", "equivalent_wavevectors": 8, "frequency_cm-1": 70, "speed_km_per_s": 6.8, "lifetime_ps": 37, "percent_of_heat": 1.2}, {"branch": 3, "at": "q = (0, 1/11, 1/9)", "equivalent_wavevectors": 4, "frequency_cm-1": 62, "speed_km_per_s": 7.2, "lifetime_ps": 45, "percent_of_heat": 1.0}], "heat_capacity_weighted_anharmonic_linewidth_percent_of_frequency": 0.37, "cubic_forces_at_classical_thermal_displacements_percent_of_harmonic": 12, "four_phonon_percent_of_heat_carrying_phonons_scattering": 2, "tunnelling_percent_of_conductivity": 0}, "ground_state": {"method": "r²SCAN", "program": "dft", "energy_above_hull_meV_per_atom": 6, "magnetic_order": "none"}, "notes_on_the_results": {"notes": ["The conductivity would be 3% higher without four-phonon scattering, and 1% lower in the relaxation-time approximation.", "Our own correction for the longest sound waves, which phono3py's mesh samples poorly, gives 8% of the conductivity.", "By the fitted force constants, the lowest optical mode at Γ is 138 cm⁻¹, moving the atoms mostly along a, with 98% of its kinetic energy on As; and the lowest mode of the waves that double the cell, at q = (0, 0, 1/2), is 94 cm⁻¹, moving the atoms mostly along a, with 53% of its kinetic energy on As, 37% on Ru and 10% on P. A mode can be low because its atoms are heavy, so these shares needn't show which atom is held most loosely.", "A separate calculation of its harmonic spectrum, by frozen waves, found no imaginary mode at its own wavevectors.", "The remaining notes are on the crystal's structure and ground state.", "At its size, the gap in r²SCAN is typically 20 to 40% too narrow, by our tests, and can be under half the real one."]}, "run_times": {"this_property": ["Drawing of randomly displaced supercells: 2 s on 4 vCPUs (AMD EPYC).", "r²SCAN single point, 246 runs: from 9 s (18 atoms, 18 k-points) to 28 s (30 atoms, 18 k-points) on 4 vCPUs (AMD EPYC), summing to 64 min.", "r²SCAN single point, 2 runs (30 atoms, 3×3×3 k-mesh): 12 to 17 s each on 16 vCPUs (AMD EPYC).", "r²SCAN DFPT permittivity and Born charges with their ground state (6 atoms, 270 k-points, further k-points of its own for the field's response): 30 s on 16 vCPUs (AMD EPYC).", "phono3py and FourPhonon, phonon Boltzmann transport with three-phonon scattering and randomly sampled four-phonon processes, after a fit of force constants to given forces (6 atoms, 2,079 three-phonon q-points): 6.2 min on 16 vCPUs (AMD EPYC).", "Together these used 6.1 vCPU-hours."]}}